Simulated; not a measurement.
{"formula": "Yb3P6O6N8", "space_group": "P-3", "property": "lattice thermal conductivity", "of": {"temperature_K": 300}, "method": {"name": "the phonons' Boltzmann equation with three-phonon, four-phonon and isotope scattering, and wave-like tunnelling between branches, on forces from r²SCAN", "program": "The DFT code, phono3py 4.13 and FourPhonon 1.3, with our own scripts for the force constants", "known_error": "In our test of r²SCAN near 300 K on 7 crystals with such strongly damped phonons, it was typically a factor of 1.4 from the measured value, and mostly too low."}, "notes": ["The crystal is taken as perfectly ordered, and any mixing of its elements on one kind of site, as in a solid solution, would usually lower the conductivity, and greatly if their masses differ widely.", "The conductivity is a mean over directions, for the perfect lattice as it is at 0 K, whether or not that survives to this temperature.", "The force constants were fitted to the forces in 62 randomly displaced supercells, with Born charges found by perturbation theory with r²SCAN.", "The strongest bonds set the cubic forces' share, which says little of a loosely held atom.", "The carriers' medians are weighted by the heat that each mode carries, and that of the free path needn't be the product of the other two. These medians follow whichever modes still carry the heat, so more scattering can raise them.", "The carriers' speed along a direction is only its part that way, and the figures that name no direction are of the mean.", "Branches are counted from the lowest at each wavevector.", "The phonons' mesh has 343 wavevectors, and a listed mode's share of the heat is that of all its equivalent wavevectors together. The modes nearest Γ also stand for the longer waves that the mesh misses, so their shares, and those of the lowest frequencies, depend on the mesh.", "Tunnelling between branches is in the conductivity, and is left out of the shares of the heat and of the medians.", "An element's sites are numbered in the order in which the structure lists them.", "Wavevectors q are in the reciprocal axes of the conventional cell.", "The values leave out spin–orbit coupling.", "The remaining notes are on the crystal's structure and ground state.", "r²SCAN binds trivalent Yb too weakly, by about 0.6 eV for each Yb atom beyond its usual error, and divalent YbCl₂ by 0.4, in our tests against measurement.", "r²SCAN puts ytterbium's filled 4f states too high, so the real gap may be much wider than r²SCAN's.", "The ground state's two gaps alone don't show whether spin–orbit coupling has inverted the bands.", "With spin–orbit coupling a gap in r²SCAN is usually too narrow, unless the bands are inverted, so it needn't be nearer the real one than the gap without."], "caution": "Some of these results are doubtful; see the notes after them.", "values": {"conductivity_W_per_m_K": 1.4, "conductivity_by_axis_W_per_m_K": {"a": 1.8, "b": 1.8, "c": 0.64}, "isotopically_pure_conductivity_W_per_m_K": 1.4, "conductivity_in_100_nm_grains_W_per_m_K": 1.4, "conductivity_by_axis_within_one_100_nm_grain_W_per_m_K": {"a": 1.8, "b": 1.8, "c": 0.61}, "frequency_below_which_heat_is_carried_in_100_nm_grains_cm-1": {"50%": 315, "90%": 591}, "percent_of_heat_by_the_lowest_three_branches_in_100_nm_grains": 19, "lattice_thermal_diffusivity_mm2_per_s": 0.64, "isochoric_heat_capacity_MJ_per_m3_K": 2.24, "heat_carriers": {"median_free_path_nm": 2.0, "median_speed_km_per_s": 1.8, "median_lifetime_ps": 1.2, "percent_of_heat_capacity_that_carries_half_the_heat": 10}, "heat_carriers_along_the_best_direction": {"median_speed_km_per_s": 1.4, "median_lifetime_ps": 1.2, "percent_of_heat_capacity_that_carries_half_the_heat": 5.8}, "heat_carriers_along_the_worst_direction": {"median_speed_km_per_s": 0.93, "median_lifetime_ps": 1.4, "percent_of_heat_capacity_that_carries_half_the_heat": 2.2}, "frequency_below_which_heat_is_carried_cm-1": {"50%": 303, "90%": 590}, "percent_of_heat_by_frequency_cm-1": {"0 to 100": 30, "100 to 200": 10, "200 to 300": 10, "300 to 400": 14, "400 to 500": 13, "500 to 600": 15, "600 to 700": 3, "700 to 800": 4, "over 800": 3}, "percent_of_heat_by_branch": {"1": 8, "2": 5, "3": 8, "4": 1, "5": 1, "6": 1, "7 to 69": 76}, "modes_that_carry_the_most_heat": [{"branch": 3, "at": "q = (1/7, 0, 0)", "equivalent_wavevectors": 6, "frequency_cm-1": 40, "speed_km_per_s": 3.9, "lifetime_ps": 7.3, "percent_of_heat": 5.1}, {"branch": 1, "at": "q = (1/7, 0, 0)", "equivalent_wavevectors": 6, "frequency_cm-1": 18, "speed_km_per_s": 2.6, "lifetime_ps": 7.7, "percent_of_heat": 2.5}, {"branch": 2, "at": "q = (1/7, 0, 0)", "equivalent_wavevectors": 6, "frequency_cm-1": 22, "speed_km_per_s": 2.5, "lifetime_ps": 5.2, "percent_of_heat": 1.6}, {"branch": 3, "at": "q = (0, 0, 1/7)", "equivalent_wavevectors": 2, "frequency_cm-1": 41, "speed_km_per_s": 3.8, "lifetime_ps": 5.3, "percent_of_heat": 1.4}, {"branch": 2, "at": "q = (1/7, 0, 1/7)", "equivalent_wavevectors": 6, "frequency_cm-1": 32, "speed_km_per_s": 1.9, "lifetime_ps": 8.1, "percent_of_heat": 1.3}, {"branch": 1, "at": "q = (0, 1/7, 1/7)", "equivalent_wavevectors": 6, "frequency_cm-1": 31, "speed_km_per_s": 2.2, "lifetime_ps": 4.6, "percent_of_heat": 1.0}, {"branch": 3, "at": "q = (0, 1/7, 1/7)", "equivalent_wavevectors": 6, "frequency_cm-1": 43, "speed_km_per_s": 1.9, "lifetime_ps": 3.4, "percent_of_heat": 0.5}, {"branch": 2, "at": "q = (2/7, 0, 0)", "equivalent_wavevectors": 6, "frequency_cm-1": 33, "speed_km_per_s": 1.7, "lifetime_ps": 3.9, "percent_of_heat": 0.4}], "heat_capacity_weighted_anharmonic_linewidth_percent_of_frequency": 4.2, "cubic_forces_at_classical_thermal_displacements_percent_of_harmonic": 13, "four_phonon_percent_of_heat_carrying_phonons_scattering": 11, "tunnelling_percent_of_conductivity": 29}, "structure": {"cell": {"a": 7.231, "c": 5.826}, "sites": [["Yb", "1a", 0, 0, 0], ["Yb", "2d", "1/3", "2/3", 0.1217], ["P", "6g", 0.1777, 0.3968, 0.6164], ["O", "6g", 0.0744, 0.3625, 0.8527], ["N", "2d", "1/3", "2/3", 0.5847], ["N", "6g", 0.0331, 0.333, 0.3883]], "relaxed_in": "r²SCAN", "starting_structure": "a guess, made by putting other elements into another crystal's structure, and relaxing or resizing it with learned potentials"}, "ground_state": {"method": "r²SCAN", "program": "dft", "energy_above_hull_meV_per_atom": 20, "magnetic_order": "none"}, "notes_on_the_results": {"notes": ["The conductivity would be 11% higher without four-phonon scattering, and unchanged in the relaxation-time approximation.", "Our own correction for the longest sound waves, which phono3py's mesh samples poorly, gives 4% of the conductivity.", "The grains' walls are taken to scatter every phonon. The conductivity in grains includes 0.41 W/(m K) of tunnelling, which was calculated again with the walls' scattering added to the modes' widths. The values by axis within one grain include tunnelling.", "Tunnelling isn't calculated again for the mean values without four-phonon scattering and with one isotope of each element, but is held at 0.41 W/(m K).", "By the fitted force constants, the lowest optical mode at Γ is 44 cm⁻¹, moving the atoms mostly along c, with 88% of its kinetic energy on Yb (75% on Yb1 and 13% on Yb2); and the lowest mode of the waves that double the cell, at L, is 16 cm⁻¹, moving the atoms mostly perpendicular to c, with 75% of its kinetic energy on Yb (49% on Yb2 and 26% on Yb1). Under 40 cm⁻¹ the fit can be off by tens of cm⁻¹, and can hide a weak instability. A mode can be low because its atoms are heavy, so these shares needn't show which atom is held most loosely.", "At 300 K its phonons are strongly damped. Heat then also shifts their frequencies, which is left out, and can change the value by a third or more.", "In its harmonic spectrum, by frozen waves, a mode at Γ or on the zone's boundary is too soft, beside the calculation's noise, to be sure of its frequency or that it's real."]}, "run_times": {"this_property": ["Drawing of randomly displaced supercells: 1 s on 4 vCPUs (AMD EPYC).", "r²SCAN single point, 66 runs: from 12 s (69 atoms, 2×2×2 k-mesh) to 1.8 min (115 atoms, 12 k-points) on 16 vCPUs (Intel Xeon), summing to 36 min.", "r²SCAN DFPT permittivity and Born charges with their ground state (23 atoms, 175 k-points, 288-point k-mesh for the field's response in a reduced basis): 10 min on 16 vCPUs (Intel Xeon).", "phono3py and FourPhonon, phonon Boltzmann transport with three-phonon scattering and randomly sampled four-phonon processes, after a fit of force constants to given forces (23 atoms, 343 three-phonon q-points): 4.1 min on 16 vCPUs (Intel Xeon).", "Together these used 13 vCPU-hours."]}}